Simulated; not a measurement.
{"material": "ZrRh₃ on 3C-SiC(110)", "family": "contacts to silicon carbide", "design": {"semiconductor": "3C-SiC", "face": "(110)", "contact": "ZrRh3"}, "name": "ZrRh₃ on 3C-SiC(110)", "semiconductor": "3C-SiC", "semiconductor_face": "(110)", "contact": "ZrRh3", "contact_structure": "relaxed from COD 1539035", "contact_space_group": "Pm-3m", "spin": "none, so any magnetic order is left out", "terminating_element": null, "segregated_element": null, "method": "Periodic cells of alternating semiconductor and contact, each with two interfaces and its own orientation of the contact, which takes the strain. The learned potential PET-MAD chose each cell's endings and arrangement. Our DFT code then relaxed all but the semiconductor's middle in r²SCAN (PAW, 480 eV). A barrier joins r²SCAN's Fermi level to the bulk's HSE06 band edges through the electrostatic potential in that middle, with spin–orbit coupling in the valence edge. It and the interface energy are means of the cell's two interfaces. The interface energy is against the bulk semiconductor and the strained contact, whose strain energy is the learned potential's, at the chemical potentials given, which are in the middle of any range that is left free, and against the pure element for any added atoms. That with no reservoir has each cell at the potentials that favour it least, of those that the two crystals allow. A relaxation has settled once its forces are under 0.12 eV/Å and the next step promises under 0.03 eV, or once they are under 0.35 eV/Å and two steps have gained under 0.03 eV.", "check_against_measurements": {"summary": "This method failed its comparison with measurements on such contacts. Against 8 published barriers of cleanly laid or reacted contacts on bare 6H-SiC, it was 0.39 eV off (root mean square), and 0.18 eV too high on average. Seven more, on oxygen-covered 3C-SiC, were 0.71 eV too low. Over all 15, the difference between two contacts was 0.51 eV off, which is worse than the 0.41 eV of predicting none, and had the right sign in only 12 of 23 pairs that differ by 0.2 eV or more. Most compounds, and interface energies, are unchecked. The calculated gaps are 0.11 to 0.14 eV under the measured ones in Hara's thesis (Kyoto University). So these values are this method's, and aren't known to be a real contact's.", "properties": {}}, "notes": ["with one cell, the barrier is that of the arrangement found, and another search could give a different one", "every interface is clean and at 0 K; the search lets the outer 3 to 4 Å of each crystal mix, which for a reactive metal can take up most or all of the contact, as that may be only 11 Å thick", "the search is short and can miss the lowest arrangement, and the barriers have no image lowering or band bending", "the k-mesh is shifted to leave out the zone's centre, so states at a band's very edge aren't sampled; a negative barrier means that the Fermi level lies in the band, and its size is rough", "VASP supplied the band edges' small steps from the k-mesh to the true extrema, and the spin–orbit shift"], "electron_barrier_eV": 0.7, "hole_barrier_eV": 1.52, "hse06_band_gap_eV": 2.22, "interface_energy_J_per_m2": 1.52, "interface_energy_with_no_reservoir_J_per_m2": 2.23, "values_are": "means over the cells", "cells_without_a_result": 0, "barrier_standard_error_eV": 0.27, "barrier_standard_error_is": "from the 0.27 eV by which such a contact's cells usually scatter", "chemical_potentials_against_the_elements_eV": {"Si": -0.36, "C": -0.36, "Zr": -1.49, "Rh": -0.5}, "cells": [{"contact_face": "(110)", "contact_strains_percent": [-4.0, -4.0], "area_angstrom2": 40.2, "formula": "C39Rh25Si42Zr10", "electron_barrier_eV": 0.7, "hole_barrier_eV": 1.52, "interface_energy_J_per_m2": 1.52, "rough_electron_barriers_at_the_semiconductors_upper_and_lower_faces_from_the_field_in_its_middle_eV": [0.58, 0.81], "k_mesh": [6, 4, 1], "largest_force_eV_per_angstrom": 0.075, "relaxation_settled": true, "thickest_mixed_layer_angstrom": 0.7, "contact_atoms": 35, "contact_atoms_over_3.6_angstrom_from_the_semiconductors": 20, "structure_from_the_learned_potential": {"lattice_angstrom": [[3.079, 4.354, 0.0], [-6.157, 4.354, 0.0], [-2.22, -0.725, 34.731]], "species": ["Zr", "Rh", "Zr", "Rh", "Rh", "Rh", "Rh", "Rh", "Zr", "Si", "Zr", "Rh", "Rh", "C", "Si", "C", "Si", "Si", "C", "Si", "Si", "Si", "C", "C", "C", "Si", "C", "C", "Si", "Si", "Si", "C", "Si", "C", "Si", "C", "Si", "C", "Si", "C", "Si", "C", "Si", "C", "Si", "C", "Si", "C", "Si", "C", "Si", "C", "Si", "C", "Si", "C", "Si", "C", "Si", "C", "Si", "C", "Si", "C", "Si", "C", "Si", "C", "Si", "C", "Si", "C", "Si", "C", "Si", "C", "Si", "C", "C", "Si", "Si", "C", "Si", "C", "Si", "C", "Si", "Si", "C", "C", "Si", "C", "Si", "Zr", "Rh", "Zr", "Rh", "Rh", "Rh", "Rh", "Rh", "Rh", "Zr", "Zr", "Rh", "Rh", "Rh", "Rh", "Zr", "Zr", "Rh", "Rh", "Rh", "Rh", "Rh", "Rh"], "cartesian_positions_angstrom": [[-3.637, 4.381, -15.369], [-2.06, 6.528, -15.334], [-0.576, 2.205, -15.213], [0.926, 4.412, -15.22], [-5.93, 4.325, -13.91], [-4.279, 6.557, -13.878], [-1.402, 4.398, -13.784], [-3.002, 2.284, -13.719], [1.03, 4.513, -12.497], [0.406, 1.684, -12.285], [-2.065, 6.271, -12.074], [-4.217, 4.365, -11.806], [-1.425, 2.862, -11.602], [-1.49, 1.079, -10.129], [-2.809, 4.166, -10.04], [-1.53, 5.5, -9.961], [-0.078, 4.36, -9.96], [-5.835, 4.654, -9.905], [-3.078, 7.628, -8.543], [-1.537, 2.142, -8.524], [1.47, 2.14, -8.499], [-1.547, 6.55, -8.477], [-0.015, 3.265, -8.445], [-3.07, 3.247, -8.441], [-1.539, 1.083, -6.948], [3.068, 4.342, -6.947], [-4.614, 5.436, -6.929], [-1.54, 5.456, -6.924], [-3.065, 4.36, -6.924], [-0.004, 4.359, -6.918], [-1.539, 6.534, -5.386], [-3.076, 3.267, -5.388], [-4.618, 6.531, -5.389], [-3.08, 7.619, -5.396], [-1.539, 2.175, -5.397], [-0.0, 3.264, -5.386], [-3.079, 4.354, -3.848], [-1.539, 5.442, -3.848], [-6.157, 4.354, -3.848], [-4.618, 5.442, -3.848], [0.0, 4.354, -3.848], [-1.539, 1.088, -3.848], [-1.539, 6.531, -2.309], [-3.079, 3.265, -2.309], [-4.618, 6.531, -2.309], [-3.079, 7.619, -2.309], [-1.539, 2.177, -2.309], [0.0, 3.265, -2.309], [-3.079, 4.354, -0.77], [-1.539, 5.442, -0.77], [-6.157, 4.354, -0.77], [-4.618, 5.442, -0.77], [0.0, 4.354, -0.77], [-1.539, 1.088, -0.77], [-1.539, 6.531, 0.77], [-3.079, 3.265, 0.77], [-4.618, 6.531, 0.77], [-3.079, 7.619, 0.77], [-1.539, 2.177, 0.77], [0.0, 3.265, 0.77], [-3.079, 4.354, 2.309], [-1.539, 5.442, 2.309], [-6.157, 4.354, 2.309], [-4.618, 5.442, 2.309], [0.0, 4.354, 2.309], [-1.539, 1.088, 2.309], [-1.539, 6.531, 3.848], [-3.079, 3.265, 3.848], [-4.618, 6.531, 3.848], [-3.079, 7.619, 3.848], [-1.539, 2.177, 3.848], [0.0, 3.265, 3.848], [-3.087, 4.348, 5.39], [-1.544, 5.435, 5.396], [-6.146, 4.359, 5.39], [-4.611, 5.447, 5.376], [-0.001, 4.356, 5.372], [-1.542, 1.089, 5.409], [-0.001, 3.24, 6.881], [1.554, 2.194, 6.914], [-1.543, 6.51, 6.94], [-3.058, 7.616, 6.938], [-1.548, 2.182, 6.968], [-3.095, 3.247, 6.956], [0.031, 4.329, 8.375], [-4.616, 5.523, 8.397], [-6.096, 4.415, 8.444], [-3.176, 4.387, 8.446], [1.539, 5.429, 8.46], [-1.54, 5.347, 8.479], [-1.315, 6.292, 10.092], [-3.544, 3.552, 10.121], [1.46, 4.924, 10.34], [-4.372, 5.929, 10.666], [-2.734, 8.019, 10.708], [-1.242, 3.6, 10.815], [-0.478, 1.508, 12.194], [-2.024, 5.797, 12.252], [-3.558, 3.687, 12.258], [1.065, 3.641, 12.272], [-1.242, 3.654, 13.633], [-4.324, 5.83, 13.68], [0.288, 5.838, 13.706], [-2.784, 8.004, 13.757], [-2.011, 5.825, 15.128], [1.054, 3.655, 15.126], [-3.553, 3.647, 15.109], [-0.488, 1.48, 15.118], [-4.329, 5.833, 16.565], [-1.245, 3.653, 16.552], [-2.795, 8.014, 16.572], [0.297, 5.828, 16.566], [-3.535, 3.637, 17.986], [-0.501, 1.496, 18.021], [-1.99, 5.817, 17.991], [1.037, 3.671, 18.017]]}, "structure_relaxed_in_r2scan": {"lattice_angstrom": [[3.079, 4.354, 0.0], [-6.157, 4.354, 0.0], [-2.252, -0.738, 34.74]], "species": ["Zr", "Rh", "Zr", "Rh", "Rh", "Rh", "Rh", "Rh", "Zr", "Si", "Zr", "Rh", "Rh", "C", "Si", "C", "Si", "Si", "C", "Si", "Si", "Si", "C", "C", "C", "Si", "C", "C", "Si", "Si", "Si", "C", "Si", "C", "Si", "C", "Si", "C", "Si", "C", "Si", "C", "Si", "C", "Si", "C", "Si", "C", "Si", "C", "Si", "C", "Si", "C", "Si", "C", "Si", "C", "Si", "C", "Si", "C", "Si", "C", "Si", "C", "Si", "C", "Si", "C", "Si", "C", "Si", "C", "Si", "C", "Si", "C", "C", "Si", "Si", "C", "Si", "C", "Si", "C", "Si", "Si", "C", "C", "Si", "C", "Si", "Zr", "Rh", "Zr", "Rh", "Rh", "Rh", "Rh", "Rh", "Rh", "Zr", "Zr", "Rh", "Rh", "Rh", "Rh", "Zr", "Zr", "Rh", "Rh", "Rh", "Rh", "Rh", "Rh"], "cartesian_positions_angstrom": [[-3.59, 4.397, -15.369], [-2.018, 6.549, -15.316], [-0.55, 2.231, -15.25], [0.957, 4.435, -15.219], [-5.903, 4.37, -13.948], [-4.248, 6.593, -13.882], [-1.335, 4.384, -13.795], [-2.959, 2.298, -13.691], [1.075, 4.536, -12.479], [0.446, 1.708, -12.289], [-2.022, 6.246, -12.088], [-4.281, 4.33, -11.771], [-1.376, 2.874, -11.61], [-1.492, 1.073, -10.143], [-2.805, 4.113, -10.058], [-1.57, 5.495, -9.959], [-0.109, 4.352, -9.974], [-5.854, 4.63, -9.907], [-3.087, 7.628, -8.534], [-1.545, 2.135, -8.525], [1.458, 2.152, -8.484], [-1.56, 6.546, -8.47], [-0.031, 3.275, -8.442], [-3.08, 3.239, -8.444], [-1.543, 1.08, -6.946], [3.063, 4.339, -6.942], [-4.62, 5.433, -6.922], [-1.548, 5.454, -6.919], [-3.072, 4.356, -6.926], [-0.013, 4.362, -6.916], [-1.542, 6.533, -5.386], [-3.08, 3.265, -5.386], [-4.621, 6.528, -5.388], [-3.084, 7.617, -5.391], [-1.541, 2.175, -5.398], [-0.003, 3.264, -5.385], [-3.079, 4.354, -3.848], [-1.539, 5.442, -3.848], [-6.157, 4.354, -3.848], [-4.618, 5.442, -3.848], [0.0, 4.354, -3.848], [-1.539, 1.088, -3.848], [-1.539, 6.531, -2.309], [-3.079, 3.265, -2.309], [-4.618, 6.531, -2.309], [-3.079, 7.619, -2.309], [-1.539, 2.177, -2.309], [0.0, 3.265, -2.309], [-3.079, 4.354, -0.77], [-1.539, 5.442, -0.77], [-6.157, 4.354, -0.77], [-4.618, 5.442, -0.77], [0.0, 4.354, -0.77], [-1.539, 1.088, -0.77], [-1.539, 6.531, 0.77], [-3.079, 3.265, 0.77], [-4.618, 6.531, 0.77], [-3.079, 7.619, 0.77], [-1.539, 2.177, 0.77], [0.0, 3.265, 0.77], [-3.079, 4.354, 2.309], [-1.539, 5.442, 2.309], [-6.157, 4.354, 2.309], [-4.618, 5.442, 2.309], [0.0, 4.354, 2.309], [-1.539, 1.088, 2.309], [-1.539, 6.531, 3.848], [-3.079, 3.265, 3.848], [-4.618, 6.531, 3.848], [-3.079, 7.619, 3.848], [-1.539, 2.177, 3.848], [0.0, 3.265, 3.848], [-3.087, 4.351, 5.391], [-1.545, 5.437, 5.391], [-6.149, 4.363, 5.391], [-4.612, 5.449, 5.375], [-0.006, 4.355, 5.375], [-1.546, 1.087, 5.405], [-0.012, 3.237, 6.876], [1.545, 2.199, 6.912], [-1.551, 6.521, 6.929], [-3.068, 7.623, 6.934], [-1.55, 2.174, 6.96], [-3.092, 3.247, 6.951], [0.006, 4.301, 8.386], [-4.623, 5.517, 8.397], [-6.101, 4.402, 8.455], [-3.175, 4.391, 8.443], [1.527, 5.407, 8.46], [-1.543, 5.374, 8.459], [-1.316, 6.308, 10.068], [-3.528, 3.565, 10.121], [1.474, 4.924, 10.328], [-4.341, 5.874, 10.667], [-2.742, 8.012, 10.723], [-1.231, 3.561, 10.827], [-0.466, 1.518, 12.177], [-1.992, 5.802, 12.231], [-3.551, 3.679, 12.271], [1.086, 3.66, 12.266], [-1.229, 3.66, 13.632], [-4.309, 5.844, 13.67], [0.302, 5.849, 13.721], [-2.775, 8.02, 13.764], [-2.002, 5.828, 15.132], [1.064, 3.661, 15.138], [-3.542, 3.663, 15.125], [-0.472, 1.49, 15.133], [-4.323, 5.84, 16.577], [-1.236, 3.655, 16.561], [-2.783, 8.018, 16.572], [0.305, 5.837, 16.571], [-3.535, 3.653, 17.986], [-0.489, 1.498, 18.034], [-1.992, 5.827, 17.996], [1.044, 3.67, 18.009]]}}], "notes_on_the_results": {"notes": ["the search could add or remove atoms at the chemical potentials given, as if from a reservoir, and the interface energy includes what that gained; had the two crystals been their only source, with pure elements left over, the same cells would give 2.23 J/m², or less if those elements reacted in turn"]}, "run_times": ["structure search with the learned potential PET-MAD (116 atoms): 472 s on 16 vCPUs (Intel Xeon).", "r²SCAN relaxation in our DFT code (116 atoms): 120 s on 16 vCPUs (Intel Xeon).", "r²SCAN single point in our DFT code (116 atoms): 588 s on 16 vCPUs (Intel Xeon)."]}